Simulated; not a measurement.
{"series": "Guests making the same hops into vacancies of amorphous Cu₅₀Zr₅₀, in which only the guest changes", "guest": "Ir", "host": "amorphous Cu₅₀Zr₅₀", "what": "One Ir atom on a site of Cu or Zr, hopping into a vacancy of that site's element beside it. A real glass needn't diffuse by vacancies, which can close up, above all when it's warm.", "method": "Plane-wave PAW DFT in our DFT code, in neutral cells at the host's own lattice, with a Gaussian smearing of 0.1 eV and no vibrational terms. r²SCAN relaxed the atoms to about 0.025 eV/Å, and ran climbing-image elastic bands to 0.06, at the one k-point (¼, ¼, ¼) and without the program's default test that a top has only one unstable direction. Its energies are single points with a search for lower electronic states, on a shifted 2×2×2 mesh, with a smooth cutoff centred on 570 eV, and are extrapolated to no smearing. PBEsol and RPBE have the same structures, scaled to the host's volume in that functional, with no relaxation or search of their own, so a very low barrier can come out negative. They start from r²SCAN's state, or for a foreign guest from V to Ni afresh, with a moment on it.", "search": "The learned potential PET-MAD-S 1.6 tried 96 random vacancies, each with up to three of its nearest like atoms. 54 stayed open at both ends of a hop with a barrier, and each took its easiest such hop. r²SCAN ran 12 of them for the host's own atom, and these are among those that it confirmed. So they aren't a fair sample of all its sites, and probably favour that atom over a guest. A guest starts from that atom's band. The potential also relaxed three bowed paths for it, and r²SCAN ran the lowest that went another way, if that was about as low. Other neighbours' hops, and the vacancy's way back round the guest, weren't tried.", "definitions": "The substitution energy is that of exchanging a host atom for the guest, with both elements as reservoirs. It and the binding count from any lower state to which the host relaxed once its atom was put back (host_settled_by_eV). A vacancy's formation energy is against its own element too. The binding is positive where the guest makes the vacancy cheaper to form. The barrier is the path's top over its start. The activation over the host's own atom is the guest's barrier, less that atom's on the same hop and less the binding. An element's reference is its crystal, relaxed in each functional: face-centred cubic Ir; face-centred cubic Cu; hexagonal close-packed Zr. A rate is (kT/h) exp(−barrier/kT), with that prefactor assumed, for a guest that is already at the start. It ignores the hop back, and so is no rate of diffusion. Neighbours lie within 0.45 Å of the sum of the two covalent radii. Charges and volumes are Bader's, and are null where the program warned of unstable basins at or beside the guest, and for Be, whose charges proved erratic. Moments are Hirshfeld's, and in a host that is otherwise no magnet a small one on the cell alone may be an artefact. atoms_near lists those within 3.6 Å of the guest, by their x, y and z from it in Å. band is at the one k-point, and gives each image's distance of the guest from its start in Å, and its energy in eV. Of the other bands, an unfinished one was usually stopped as too high, so its top is no saddle, and one to no well ends under 0.05 eV below its top. band's_warnings are the program's own codes. estimated_change_at_a_relaxed_volume_eV comes from the pressures and the bulk modulus, and isn't included in any value.", "lab_check": "This missed its check. In 14 cases in glasses of metals alone, changes between guests in the main method's mean activation over the host's own atom were set against those in measured activation energies of diffusion (Hahn et al., 1987; Dörner and Mehrer, 1991; Sharma et al., 1994; Faupel et al., 2003). They were off by a mean of 0.28 eV, or 99% of their measured size, and 3 of the 6 over 0.3 eV had the right sign. No barrier, binding, substitution energy or vacancy's energy was checked by itself.", "known_errors": "Sites differ, and one guest's barriers in one host scatter by a median 60% of their mean. A missed path leaves a barrier too high. Twice as many bowed paths from another seed moved 48 barriers by a mean of 0.000 eV (0.0% of their mean size). Going from the one k-point to the mesh moved 1309 barriers of voids and vacancies by a mean of 0.05 eV (5% of their mean size), and a 3×3×3 mesh then moved 16 voids' barriers by a mean of 0.02 eV (1% of their mean size). VASP's r²SCAN, on the same structures, differed from 23 barriers by a mean of 0.005 eV (0.5% of their mean size). The test of a top's order left 13 voids' barriers unchanged, 12 of them in metallic glasses. Three more, in trial cells of nitrides, gave no comparison, as the repeat found a lower start. No larger cell was tried.", "the_host": {"cells": "3 periodic cells with no surface, chosen from four or five for a low energy and no strong Bragg peak, though so small a cell can be partly ordered or demixed. Learned potentials quenched them from the melt (NEP89, under 1 GPa, at about 1 and 6 K/ps). The learned PET-MAD-S 1.6 annealed each briefly and kept whichever of 530 or more local disturbances, swaps of unlike atoms among them, lowered it, and r²SCAN relaxed it to about zero stress. Such a glass can still settle further, and a deposited film can be more porous, less pure or crystalline.", "atoms_in_a_cell": {"Cu": 50, "Zr": 50}, "in_r²SCAN_without_spin": {"density_g_cm3": 7.39, "one_cell's_rough_bulk_modulus_GPa": 120, "states_at_the_Fermi_level_per_eV_and_atom": 0.82}}, "over_the_hops": {"on_Cu_sites": {"substitution_energy_eV": {"count": 3, "mean": {"r²SCAN": -1.63, "PBEsol": -1.36, "RPBE": -1.48}, "r²SCAN's_range": [-1.94, -1.44], "r²SCAN's_standard_error": 0.16, "methods'_agreement_beyond_0.05_eV": {"on_each_member's_sign": {"agree": 3, "disagree": 0}, "on_each_pair's_order": {"agree": 3, "disagree": 0}}}, "binding_to_the_vacancy_eV": {"count": 3, "mean": {"r²SCAN": 0.2, "PBEsol": 0.17, "RPBE": 0.15}, "r²SCAN's_range": [0.14, 0.3], "r²SCAN's_standard_error": 0.05, "methods'_agreement_beyond_0.05_eV": {"on_each_member's_sign": {"agree": 3, "disagree": 0}, "on_each_pair's_order": {"agree": 2, "disagree": 0, "too_close_to_tell": 1}}}, "barrier_eV": {"count": 3, "mean": {"r²SCAN": 1.11, "PBEsol": 1.06, "RPBE": 1.03}, "r²SCAN's_range": [0.24, 2.32], "r²SCAN's_standard_error": 0.62, "methods'_agreement_beyond_0.05_eV": {"on_each_member's_sign": {"agree": 3, "disagree": 0}, "on_each_pair's_order": {"agree": 3, "disagree": 0}}}, "activation_over_the_host's_own_atom_eV": {"count": 3, "mean": {"r²SCAN": 0.06, "PBEsol": 0.06, "RPBE": 0.13}, "r²SCAN's_range": [-0.17, 0.3], "r²SCAN's_standard_error": 0.14, "methods'_agreement_beyond_0.05_eV": {"on_each_member's_sign": {"agree": 2, "disagree": 0, "too_close_to_tell": 1}, "on_each_pair's_order": {"agree": 3, "disagree": 0}}}}, "on_Zr_sites": {"substitution_energy_eV": {"count": 1, "mean": {"r²SCAN": -0.71, "PBEsol": -0.55, "RPBE": -0.59}, "methods'_agreement_beyond_0.05_eV": {"on_each_member's_sign": {"agree": 1, "disagree": 0}}}, "binding_to_the_vacancy_eV": null, "barrier_eV": null, "activation_over_the_host's_own_atom_eV": null}}, "hops": [{"hop": 1, "cell": 1, "between_sites_of": "Cu", "barrier_eV": {"r²SCAN": 0.76, "PBEsol": 0.73, "RPBE": 0.76}, "end_over_start_eV": {"r²SCAN": 0.69, "PBEsol": 0.71, "RPBE": 0.77}, "substitution_energy_eV": {"r²SCAN": -1.44, "PBEsol": -1.17, "RPBE": -1.31}, "binding_to_the_vacancy_eV": {"r²SCAN": 0.14, "PBEsol": 0.14, "RPBE": 0.13}, "activation_over_the_host's_own_atom_eV": {"r²SCAN": 0.05, "PBEsol": 0.01, "RPBE": 0.13}, "barrier_of_the_host's_own_atom_eV": {"r²SCAN": 0.57, "PBEsol": 0.59, "RPBE": 0.5}, "vacancy's_formation_energy_with_no_guest_eV": {"r²SCAN": 0.63, "PBEsol": 0.57, "RPBE": 0.49}, "log10_of_the_hop's_rate_per_s": {"100 °C": {"r²SCAN": 2.6, "PBEsol": 3.0, "RPBE": 2.7, "spread": 0.4}, "400 °C": {"r²SCAN": 7.5, "PBEsol": 7.7, "RPBE": 7.5, "spread": 0.2}}, "in_r²SCAN": {"with_no_vacancy": {"distance_from_the_site_Å": 0.1, "neighbours": {"Cu": {"count": 4, "shortest_Å": 2.56, "mean_Å": 2.71}, "Zr": {"count": 6, "shortest_Å": 2.66, "mean_Å": 2.73}}, "charge_e": null, "moment_μB": 0.0}, "at_the_start": {"neighbours": {"Cu": {"count": 4, "shortest_Å": 2.62, "mean_Å": 2.85}, "Zr": {"count": 6, "shortest_Å": 2.64, "mean_Å": 2.71}}, "charge_e": null, "moment_μB": 0.0}, "at_the_top": {"neighbours": {"Cu": {"count": 2, "shortest_Å": 2.6, "mean_Å": 2.64}, "Zr": {"count": 7, "shortest_Å": 2.57, "mean_Å": 2.97}}, "charge_e": -1.79, "volume_Å³": 25.5, "moment_μB": 0.0, "atoms_near": "Zr 2.27 -0.99 0.71; Cu -0.88 -2.13 -1.20; Cu 0.01 1.54 -2.19; Zr -2.08 1.63 -0.65; Zr 1.40 2.39 0.00; Zr -2.19 -1.26 1.16; Zr 0.14 -0.37 3.00; Cu 1.48 -2.50 -1.41; Cu -2.06 1.38 2.10; Cu 0.20 -0.92 -3.16; Zr 2.44 0.28 -2.32; Cu -3.14 -0.84 -1.26; Zr 0.40 -3.18 1.60"}, "moving_most_across_the_top": "the guest", "at_the_end": {"neighbours": {"Cu": {"count": 4, "shortest_Å": 2.52, "mean_Å": 2.71}, "Zr": {"count": 6, "shortest_Å": 2.59, "mean_Å": 2.91}}, "charge_e": -1.75, "volume_Å³": 25.0, "moment_μB": 0.0, "cell's_moment_μB": 0.9}, "jump_Å": 1.82, "neighbours_left_behind": 4, "other_atoms_that_moved_over_1_Å": [], "band": [[0.0, 0.0], [0.2, 0.06], [0.5, 0.23], [0.9, 0.56], [1.4, 0.77], [1.5, 0.75], [1.8, 0.69]], "moved_with_spin": false, "rise_in_the_cell's_pressure_from_start_to_top_GPa": -0.01, "estimated_change_at_a_relaxed_volume_eV": {"barrier": 0.0}}}, {"hop": 2, "cell": 1, "between_sites_of": "Zr", "no_barrier": "Beside this guest, a host atom (Cu) moved into the vacancy, so the guest doesn't make this hop.", "no_binding": "The vacancy didn't stay open beside this guest.", "substitution_energy_eV": {"r²SCAN": -0.71, "PBEsol": -0.55, "RPBE": -0.59}, "barrier_of_the_host's_own_atom_eV": {"r²SCAN": 0.26, "PBEsol": 0.25, "RPBE": 0.29}, "vacancy's_formation_energy_with_no_guest_eV": {"r²SCAN": 2.32, "PBEsol": 2.31, "RPBE": 2.01}, "in_r²SCAN": {"with_no_vacancy": {"distance_from_the_site_Å": 0.3, "neighbours": {"Cu": {"count": 6, "shortest_Å": 2.71, "mean_Å": 2.81}, "Zr": {"count": 6, "shortest_Å": 2.7, "mean_Å": 3.0}}, "charge_e": -1.56, "volume_Å³": 24.0, "moment_μB": 0.0}, "at_the_start": {"neighbours": {"Cu": {"count": 5, "shortest_Å": 2.66, "mean_Å": 2.71}, "Zr": {"count": 7, "shortest_Å": 2.73, "mean_Å": 3.0}}, "charge_e": null, "moment_μB": 0.0, "cell's_moment_μB": 0.7}}}, {"hop": 3, "cell": 2, "between_sites_of": "Cu", "barrier_eV": {"r²SCAN": 2.32, "PBEsol": 2.21, "RPBE": 2.13}, "end_over_start_eV": {"r²SCAN": 0.09, "PBEsol": 0.01, "RPBE": 0.11}, "substitution_energy_eV": {"r²SCAN": -1.94, "PBEsol": -1.67, "RPBE": -1.76}, "binding_to_the_vacancy_eV": {"r²SCAN": 0.16, "PBEsol": 0.09, "RPBE": 0.12}, "activation_over_the_host's_own_atom_eV": {"r²SCAN": 0.3, "PBEsol": 0.29, "RPBE": 0.33}, "barrier_of_the_host's_own_atom_eV": {"PBEsol": 1.83}, "vacancy's_formation_energy_with_no_guest_eV": {"PBEsol": 1.41, "RPBE": 1.33}, "log10_of_the_hop's_rate_per_s": {"100 °C": {"r²SCAN": -18.4, "PBEsol": -16.9, "RPBE": -15.8, "spread": 2.6}, "400 °C": {"r²SCAN": -4.2, "PBEsol": -3.4, "RPBE": -2.8, "spread": 1.4}}, "in_r²SCAN": {"with_no_vacancy": {"distance_from_the_site_Å": 0.2, "neighbours": {"Cu": {"count": 2, "shortest_Å": 2.81, "mean_Å": 2.97}, "Zr": {"count": 9, "shortest_Å": 2.66, "mean_Å": 2.88}}, "charge_e": -2.58, "volume_Å³": 27.6, "moment_μB": 0.0, "cell's_moment_μB": 1.1}, "at_the_start": {"neighbours": {"Cu": {"count": 1, "shortest_Å": 2.76, "mean_Å": 2.76}, "Zr": {"count": 9, "shortest_Å": 2.64, "mean_Å": 2.85}}, "charge_e": null, "moment_μB": 0.0, "cell's_moment_μB": 0.4}, "at_the_top": {"neighbours": {"Cu": {"count": 2, "shortest_Å": 2.89, "mean_Å": 3.0}, "Zr": {"count": 6, "shortest_Å": 2.51, "mean_Å": 2.77}}, "charge_e": null, "moment_μB": 0.0, "cell's_moment_μB": 2.0, "atoms_near": "Zr 1.74 -0.79 -1.64; Zr -1.56 1.51 1.34; Zr -1.65 -0.37 -2.10; Zr 0.57 -2.57 0.82; Cu -1.36 2.19 -1.29; Zr 1.48 2.56 -0.36; Cu 0.59 1.50 -2.66; Zr -0.01 -0.87 3.01; Cu -3.50 0.10 0.08"}, "moving_most_across_the_top": "the guest", "at_the_end": {"neighbours": {"Cu": {"count": 2, "shortest_Å": 2.71, "mean_Å": 2.84}, "Zr": {"count": 9, "shortest_Å": 2.6, "mean_Å": 2.92}}, "charge_e": -2.41, "volume_Å³": 27.2, "moment_μB": 0.0, "cell's_moment_μB": 1.3}, "jump_Å": 3.24, "neighbours_left_behind": 6, "other_atoms_that_moved_over_1_Å": ["Zr 1.2"], "band": [[0.0, 0.0], [0.0, 0.09], [0.2, 0.56], [0.6, 1.22], [1.3, 2.02], [1.8, 2.33], [2.4, 1.77], [2.8, 1.01], [3.1, 0.37], [3.2, 0.13], [3.2, 0.06]], "moved_with_spin": false, "rise_in_the_cell's_pressure_from_start_to_top_GPa": 0.31, "estimated_change_at_a_relaxed_volume_eV": {"barrier": 0.0}}}, {"hop": 4, "cell": 3, "between_sites_of": "Cu", "barrier_eV": {"r²SCAN": 0.24, "PBEsol": 0.24, "RPBE": 0.22}, "end_over_start_eV": {"r²SCAN": -0.42, "PBEsol": -0.48, "RPBE": -0.35}, "substitution_energy_eV": {"r²SCAN": -1.5, "PBEsol": -1.24, "RPBE": -1.37}, "binding_to_the_vacancy_eV": {"r²SCAN": 0.3, "PBEsol": 0.28, "RPBE": 0.21}, "activation_over_the_host's_own_atom_eV": {"r²SCAN": -0.17, "PBEsol": -0.11, "RPBE": -0.07}, "barrier_of_the_host's_own_atom_eV": {"r²SCAN": 0.12, "PBEsol": 0.07, "RPBE": 0.08}, "log10_of_the_hop's_rate_per_s": {"100 °C": {"r²SCAN": 9.7, "PBEsol": 9.7, "RPBE": 10.0, "spread": 0.3}, "400 °C": {"r²SCAN": 11.4, "PBEsol": 11.4, "RPBE": 11.5, "spread": 0.1}}, "in_r²SCAN": {"with_no_vacancy": {"distance_from_the_site_Å": 0.1, "neighbours": {"Cu": {"count": 3, "shortest_Å": 2.52, "mean_Å": 2.61}, "Zr": {"count": 7, "shortest_Å": 2.59, "mean_Å": 2.83}}, "charge_e": null, "moment_μB": 0.0, "cell's_moment_μB": 1.3}, "at_the_start": {"neighbours": {"Cu": {"count": 2, "shortest_Å": 2.77, "mean_Å": 2.8}, "Zr": {"count": 7, "shortest_Å": 2.61, "mean_Å": 2.81}}, "charge_e": null, "moment_μB": 0.0, "cell's_moment_μB": 0.9, "atoms_near": "Zr 1.08 -1.99 -1.30; Zr 0.03 2.64 -0.51; Zr -1.36 -1.98 1.27; Zr 2.68 0.54 0.23; Zr -2.56 0.89 0.45; Cu -1.60 -1.71 -1.47; Cu 1.55 0.69 -2.26; Zr -1.24 0.76 -2.63; Zr 1.59 -1.61 2.24"}, "at_the_top": {"neighbours": {"Zr": {"count": 6, "shortest_Å": 2.67, "mean_Å": 2.79}}, "charge_e": null, "moment_μB": 0.0, "cell's_moment_μB": 0.3, "atoms_near": "Zr -1.34 -2.26 0.42; Zr -0.06 2.39 -1.32; Zr 2.65 0.38 -0.61; Zr -2.67 0.68 -0.30; Zr 1.64 -1.74 1.56; Zr 0.98 -2.00 -1.94; Cu 1.18 2.79 1.04; Cu -0.66 -1.24 2.88; Cu -1.70 -1.78 -2.25; Cu -1.40 2.89 1.02; Cu 2.61 1.03 1.95; Cu 1.48 0.57 -3.11"}, "moving_most_across_the_top": "the guest", "at_the_end": {"neighbours": {"Cu": {"count": 4, "shortest_Å": 2.69, "mean_Å": 2.79}, "Zr": {"count": 7, "shortest_Å": 2.81, "mean_Å": 2.87}}, "charge_e": null, "moment_μB": 0.0, "cell's_moment_μB": 0.1}, "jump_Å": 1.85, "neighbours_left_behind": 4, "other_atoms_that_moved_over_1_Å": [], "band": [[0.0, 0.0], [0.0, 0.0], [0.1, 0.05], [0.8, 0.3], [1.3, 0.01], [1.7, -0.29], [1.9, -0.35]], "moved_with_spin": false, "rise_in_the_cell's_pressure_from_start_to_top_GPa": -0.2, "estimated_change_at_a_relaxed_volume_eV": {"barrier": 0.0}}}], "run_times": ["r²SCAN relaxations and elastic bands in our DFT code, for a hop into a vacancy, 2 runs (99 atoms): 26 to 31 s each on one H100.", "searches for lower electronic states, and single points in r²SCAN, PBEsol and RPBE, in our DFT code, 11 runs (99 to 100 atoms): 1,885 to 15,187 s each on 16 vCPUs (AMD EPYC, Intel Xeon).", "a search for paths on the learned potential PET-MAD-S 1.6, 4 runs (99 atoms): 759 to 1,098 s each on 4 vCPUs (AMD EPYC).", "r²SCAN relaxations and elastic bands in our DFT code, for a hop into a vacancy, 4 runs (99 atoms): 574 to 1,917 s each on 16 vCPUs (AMD EPYC, Intel Xeon).", "searches for lower electronic states, and single points in r²SCAN, PBEsol and RPBE, in our DFT code, 4 runs (99 atoms): 186 to 362 s each on one H200.", "r²SCAN relaxations in our DFT code, of a guest on the host's site, 4 runs (100 atoms): 165 to 338 s each on 8 vCPUs (AMD EPYC, Intel Xeon).", "r²SCAN relaxations and elastic bands in our DFT code, for a hop into a vacancy, 2 runs (99 atoms): 30 to 34 s each on one H200.", "r²SCAN relaxation of an element's crystal in our DFT code, 3 runs (1 to 2 atoms): 9 to 25 s each on 8 vCPUs (AMD EPYC).", "PBEsol relaxation of an element's crystal in our DFT code, 3 runs (1 to 2 atoms): 7 to 16 s each on 8 vCPUs (AMD EPYC).", "RPBE relaxation of an element's crystal in our DFT code, 3 runs (1 to 2 atoms): 7 to 18 s each on 8 vCPUs (AMD EPYC)."]}